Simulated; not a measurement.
{"formula": "Sr2Cu2ZnO2Se2", "space_group": "I4/mmm", "property": "elastic stiffness", "method": {"name": "r²SCAN, from the stresses under strains of about 1% with the atoms relaxed, at 0 K", "program": "dft", "known_error": "In our tests of r²SCAN on semiconductors and insulators without moments, the bulk modulus was typically 6% from the measured one (167 crystals), and the shear modulus 4%, mostly too high (57)."}, "notes": ["The constants are the independent ones, in Voigt's notation, with x along a and y in the plane of a and b.", "The first three moduli are a polycrystal's, as Hill's means of Reuss's and Voigt's bounds, and they give the sound speeds and the Debye temperature. The hydrostatic bulk modulus is a single crystal's, in the limit of zero pressure. The minimum conductivity is Cahill's estimate of what vibrations alone would carry in the same solid fully disordered, at high temperature, and isn't the crystal's.", "An elastically stable crystal can still have unstable vibrations.", "The remaining notes are on the crystal's structure and ground state.", "r²SCAN binds monovalent Cu in oxides too weakly against divalent Cu and the metal, by about 0.1 eV for each Cu atom in our test against measurement. So it makes Cu₂O unstable against CuO and Cu, though the real one is stable.", "r²SCAN puts Cu's and Ag's filled d levels too high, so such a compound's gap is typically 0.6 to 1.1 eV too narrow, and can close."], "values": {"bulk_modulus_GPa": 81.1, "shear_modulus_GPa": 38.5, "young_modulus_GPa": 99.7, "poisson_ratio": 0.3, "elastically_stable": true, "elastic_constants_GPa": {"C11": 165, "C12": 72.4, "C13": 47.9, "C33": 98.4, "C44": 28.9, "C66": 56.1}, "density_g_per_cm3": 6.12, "hydrostatic_bulk_modulus_GPa": 77.4, "bulk_modulus_bounds_GPa": [77.4, 84.9], "shear_modulus_bounds_GPa": [36.9, 40.1], "universal_anisotropy_index": 0.54, "bulk_over_shear_modulus": 2.11, "young_moduli_along_x_y_z_GPa": [124, 124, 79.1], "linear_compressibilities_along_x_y_z_per_TPa": [2.69, 2.69, 7.54], "longitudinal_sound_speed_km_per_s": 4.65, "transverse_sound_speed_km_per_s": 2.51, "mean_sound_speed_km_per_s": 2.8, "debye_temperature_K": 325, "minimum_lattice_thermal_conductivity_W_per_m_K": 0.82}, "structure": {"cell": {"a": 4.051, "c": 18.444}, "sites": [["Sr", "4e", 0, 0, 0.4121], ["Cu", "4d", 0, 0.5, 0.25], ["Zn", "2a", 0, 0, 0], ["O", "4c", 0, 0.5, 0], ["Se", "4e", 0, 0, 0.1699]], "relaxed_in": "r²SCAN", "starting_structure": "a calculated one from the Alexandria database"}, "ground_state": {"method": "r²SCAN", "program": "dft", "energy_above_hull_meV_per_atom": 20, "magnetic_order": "none"}, "run_times": {"this_property": ["r²SCAN relaxation in a fixed cell for the elastic constants, 2 runs (9 atoms, 147 k-points, 5 steps): 14 to 15 s each on 16 vCPUs (AMD EPYC).", "r²SCAN relaxation in a fixed cell for the elastic constants, 3 runs (9 atoms, 147 k-points): from 10 s (1 step) to 26 s (4 steps) on 4 vCPUs (AMD EPYC), summing to 61 s.", "Together these used 12 vCPU-minutes."]}}